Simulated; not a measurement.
{"formula": "ZrPd12In3", "space_group": "P4/mmm", "property": "orbital make-up of the electronic states", "method": {"name": "r²SCAN, with Löwdin's projections of the states", "program": "our DFT code", "known_error": "In our tests on 61 crystals, our DFT code and VASP agreed within 0.05 eV on a centre and 1 point on a share nine times in ten, but another choice of orbitals often changes a share by 10 to 60% of itself, and typically moves a centre by 0.1 eV, or by 0.3 for an early metal's d and 0.7 for a metal's p."}, "notes": ["Our DFT code projects the states on free atoms' orbitals, made orthogonal by Löwdin's method, and our own script averages over energy, so counts and shares are approximate.", "A shell's centre is the mean energy of the middle 80% of its filled states, over all its element's atoms, and its marks are the means around their 10% and 90% points. Its count includes its share of the bonds, so a formally empty shell has one too.", "Energies are from the Fermi level, and states are counted down to −12 eV, or −17 for Zr 4d, In 5s and In 5p. A shell may have gaps between its marks, so its centre is a mean and needn't be a level. Weight in a distant band can pull a mark far out, and the centre too.", "Densities of states are of both spins, and are converged to about 5%, except beside narrow peaks and in dips. Those at the Fermi level are averaged over about 0.1 eV, so beside a steep edge they take in its tail.", "The rest of the states lies in shells that aren't named, such as most elements' outer s, or in no orbital, as between the atoms. Most metals' empty p shells aren't projected on, so their neighbours' counts and shares take in part of that weight.", "These states are calculated without spin–orbit coupling, which would split In 5p."], "structure": {"cell": {"a": 3.996, "c": 16.032}, "sites": [["Zr", "1a", 0, 0, 0], ["Pd", "1c", 0.5, 0.5, 0], ["Pd", "1d", 0.5, 0.5, 0.5], ["Pd", "2h", 0.5, 0.5, 0.2479], ["Pd", "4i", 0, 0.5, 0.1229], ["Pd", "4i", 0, 0.5, 0.3747], ["In", "1b", 0, 0, 0.5], ["In", "2g", 0, 0, 0.2518]], "relaxed_in": "r²SCAN", "starting_structure": "a calculated one from the Alexandria database"}, "values": {"filled_shells": {"Zr 4d": {"electrons_per_atom": 2.8, "centre_eV": -2.99, "lower_mark_eV": -4.9, "upper_mark_eV": -0.6}, "Pd 4d": {"electrons_per_atom": 9.3, "centre_eV": -2.58, "lower_mark_eV": -4.4, "upper_mark_eV": -0.8}, "In 5s": {"electrons_per_atom": 1.1, "centre_eV": -5.77, "lower_mark_eV": -7.7, "upper_mark_eV": -0.6}, "In 5p": {"electrons_per_atom": 1.9, "centre_eV": -3.6, "lower_mark_eV": -5.6, "upper_mark_eV": -1.1}}, "states_at_the_fermi_level_per_eV_per_atom": 0.56, "mean_states_per_eV_per_atom_in_ranges_from_the_fermi_level": {"−1.5 to 0 eV": 1.24, "−0.3 to 0 eV": 0.88, "0 to 0.3 eV": 0.33, "0 to 1.5 eV": 0.23}, "shares_at_the_fermi_level_percent": {"Pd 4d": 71, "In 5s": 5, "In 5p": 5, "Zr 4d": 5, "the rest": 14}, "states_at_the_fermi_level_per_eV_per_atom_of_its_element": {"Zr 4d": 0.43, "Pd 4d": 0.54, "In 5s": 0.16, "In 5p": 0.15}}, "ground_state": {"method": "r²SCAN", "program": "our DFT code", "energy_above_hull_meV_per_atom": 17, "magnetic_order": "none"}, "notes_on_the_results": {"notes": ["Within 1.5 eV of the Fermi level the density of states, per eV and atom and averaged over about 0.1 eV, is highest (2.32) at the lower end of that range. Within 1.5 eV of the Fermi level it is lowest (0.15) at +0.90 eV."]}, "run_times": {"this_property": ["Our DFT code, r²SCAN single point with density of states (16 atoms, 243 k-points, 1,156-point k-mesh for the density of states): 40 s on 16 vCPUs (Intel Xeon)."]}}